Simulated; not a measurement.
{"formula": "CaRuSb2", "space_group": "P4/nmm", "property": "Mössbauer parameters", "of": {"nucleus": "99Ru"}, "method": {"name": "r²SCAN", "program": "dft", "known_error": "In our tests its isomer shifts missed 11 measured ones by 0.06 mm/s on average, of a range of 1.9."}, "notes": ["The parameters are for atoms at rest. Velocities are for the γ ray of 89.4 keV. The coupling is eQVzz, for the excited level's tabulated quadrupole moment Q of +231 mb (Stone, IAEA, INDC(NDS)-0833, 2021).", "The isomer shift is against Ru metal, from the density at the nucleus by a straight line that is fitted to the measured shifts of 11 sites. Four of those are complex ions, which we calculated in salts of our own choice. We haven't compared this nucleus's calculated couplings with measured ones.", "Spin–orbit coupling is left out, which can move the gradients at and beside Sb. In our tests it moved some heavy elements' by next to nothing, and Bi's in Bi₂Se₃ by over half."], "values": {"sites": {"Ru": {"isomer_shift_mm_per_s": -0.59, "quadrupole_coupling_mm_per_s": 0.25, "Vzz_1e21_V_per_m2": 3.23, "asymmetry": 0, "Vzz_axis": "along c"}}}, "structure": {"origin_choice": 2, "cell": {"a": 4.367, "c": 10.224}, "sites": [["Ca", "2c", 0.25, 0.25, 0.2486], ["Ru", "2a", 0.75, 0.25, 0], ["Sb", "2b", 0.75, 0.25, 0.5], ["Sb", "2c", 0.25, 0.25, 0.863]], "relaxed_in": "r²SCAN", "starting_structure": "a calculated one from the Alexandria database"}, "ground_state": {"method": "r²SCAN", "program": "dft", "energy_above_hull_meV_per_atom": 73, "magnetic_order": "none"}, "notes_on_the_results": {"notes": ["By Löwdin's projections, Ru's d orbitals hold 7.63 electrons, and dxy + dx²−y² − (dxz + dyz)/2 − dz² is −0.23, with z along the axis of Vzz. These counts move charge from anions to cations, so they compare only between sites with like neighbours, and to about 0.03 electron. A positive imbalance makes Vzz more positive, but uneven p orbitals, which aren't counted, often outweigh it."]}, "run_times": {"this_property": ["r²SCAN single point with electric field gradients (8 atoms, 2,028 k-points): 11 s on 16 vCPUs (AMD EPYC).", "r²SCAN single point with electric field gradients (8 atoms, 968 k-points): 24 s on 4 vCPUs (AMD EPYC).", "r²SCAN single point (8 atoms, 432 k-points): 22 s on 4 vCPUs (AMD EPYC).", "Together these used 6.0 vCPU-minutes."]}}